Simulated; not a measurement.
{"material": "amorphous Si₆₂Al₂₀La₁₈ oxide", "family": "silicate glasses and oxynitrides", "design": {"base": "Si", "second": "Al", "second_percent": 20, "third": "La", "third_percent": 18, "fourth": null, "fourth_percent": 0, "nitrogen": 0}, "nominal_atomic_percent": {"Al": 7.12, "La": 6.41, "O": 64.41, "Si": 22.06}, "method": "The learned potential PET-MAD-S 1.6 cooled 6 melts of about 103 atoms (starting temperature 3700 to 4100 K) at 81 to 91 K/ps, with its pressure corrected to DFT's, to 45% of their starting temperature, and then to 300 K in a few ps. r²SCAN+rVV10 then relaxed each glass's atoms and volume at 0 K. Springs kept the hot anions from pairing. So fast a quench leaves more disorder than a real glass has, and the composition may really crystallise or unmix. VASP then calculated the cells in r²SCAN+rVV10 at one k-point, without spin. A cell counts as relaxed if no force is over 0.15 eV/Å. A learned potential proposes how the ions follow a strain or a field, and directions in which it slides are pinned. That can leave one cell's modulus a fifth too high. The moduli are Voigt's averages, an upper bound. Neighbours are counted within 1.32 times the cation's usual distance to its three nearest anions, and their means are over the cations. The mean bond length averages each kind of bond's median. The formation energy is from the elements' crystals and molecules, whose runs had their own cutoff and k-meshes, with no correction. ε∞ and the Born charges are plain r²SCAN's. The spectrum is VASP's r²SCAN+U, with a U of 3 eV on La's 4f shell, in Dudarev's form. It is of independent electrons on a 2×2×2 mesh, with the empty bands raised by HSE06's shift from r²SCAN+U's levels. Tauc's line is fitted where α is 30,000 to 200,000 per cm, and no gap is given where it ends well below the cells' lowest transitions. The index is at 633 nm, from ε∞ in a finite field, with that spectrum's dispersion.", "check_against_measurements": {"summary": "Against measurements on dense films and bulk glasses of oxides and oxynitrides, this method's mean error, and its root-mean-square error in a change, were: density 1% low and 5% (45 cases); Young's modulus 18% low and 21% (29 cases); index 1% high and 3% (34 cases); dielectric constant κ 3% low and 37% (76 cases); Tauc gap 13% low and 23% (31 cases, and 1 with no value). Over amorphous materials of all sorts, they were 1% high and 2% for 50 bond lengths, and 1% high and 13% for 53 coordination numbers. No formation energy or thermal conductivity was compared. Those cases had no U on La, so the Tauc gap and the index with it haven't been compared with measurements.", "properties": {"density": {"bar": "met", "least_change_taken_as_resolved": "12%"}, "Young's modulus": {"bar": "missed, with an error in a change of 21% (23% among films), against a bar of 11% and 64% for predicting no change", "least_change_taken_as_resolved": "26%"}, "refractive index": {"bar": "missed, with an error in a change of 4.1% among films, against a bar of 3.5% and 19% for predicting no change", "least_change_taken_as_resolved": "7%"}, "dielectric constant κ": {"bar": "missed, with an error in a change of 37% (45% among films), against a bar of 15% and 90% for predicting no change", "least_change_taken_as_resolved": "45%"}, "Tauc gap": {"bar": "missed, with an error in a change of 23%, against a bar of 9% and 39% for predicting no change", "least_change_taken_as_resolved": "26%"}, "mean bond length": {"bar": "missed, with an error in a change of 2.7% among films, against a bar of 2% and 22% for predicting no change", "least_change_taken_as_resolved": "4%"}, "mean coordination number": {"bar": "missed, with an error in a change of 13% (15% among films), against a bar of 10% and 69% for predicting no change", "least_change_taken_as_resolved": "17%"}}}, "density_g_per_cm3": {"mean": 3.354, "standard_error": 0.039, "cells": 6}, "youngs_modulus_gpa": {"mean": 78.76, "standard_error": 2.606, "cells": 5}, "refractive_index": {"mean": 1.648, "standard_error": 0.009, "cells": 4}, "static_dielectric_constant": {"mean": 8.879, "standard_error": 0.309, "cells": 4}, "tauc_gap_ev": {"mean": 6.483, "standard_error": 0.047, "cells": 4}, "mean_coordination": {"mean": 4.664, "standard_error": 0.027, "cells": 6}, "mean_bond_length_angstrom": {"mean": 1.922, "standard_error": 0.005, "cells": 6}, "formation_energy_ev_per_atom": {"mean": -3.16, "standard_error": 0.004, "cells": 6}, "reuss_lower_bound_on_youngs_modulus_gpa": 72.342, "neighbours": {"Al": {"O": {"number": 4.295, "median_distance_angstrom": 1.777}}, "La": {"O": {"number": 7.325, "median_distance_angstrom": 2.567}}, "O": {"Al": {"number": 0.475, "median_distance_angstrom": 1.777}, "La": {"number": 0.736, "median_distance_angstrom": 2.567}, "Si": {"number": 1.367, "median_distance_angstrom": 1.625}}, "Si": {"O": {"number": 4.0, "median_distance_angstrom": 1.625}}}, "spectrum": {"note": "Near and below the gap it includes the defect states that so fast a quench leaves.", "photon_energy_ev": [5.5, 6.0, 6.5, 7.0, 7.5, 8.0, 8.5, 9.0, 9.5], "epsilon_2": [0.001, 0.007, 0.04, 0.152, 0.421, 0.908, 1.461, 1.79, 2.019]}, "notes_on_the_results": {"remarks": ["Cell 2 gave no elastic constants. They came out unstable, which this method's noise can cause.", "HSE06's highest filled and lowest empty levels at Γ, which may be a defect's, lie 5.56, 5.90, 5.43, 5.97 eV apart in the cells. It puts the six levels on each side of the gap 1.21 eV further apart, on average, than r²SCAN+U does.", "Tauc's line is fitted to the cells' mean r²SCAN+U spectrum of independent electrons, raised by that much, where α is 30,000 to 200,000 cm⁻¹. α first reaches 10,000 cm⁻¹ at 6.65 eV and 100,000 cm⁻¹ at 7.65 eV.", "The cells' own indices are 1.631, 1.659, 1.636, 1.667, and those cells' mean density is 3.390 g/cm³."]}, "run_times": ["melt and quench on the learned potential PET-MAD-S 1.6 (with VASP's single points, to correct its pressure), 6 runs (101 to 104 atoms): 6,516 to 7,006 s each on 4 vCPUs (AMD EPYC).", "r²SCAN+rVV10 relaxation in VASP, 6 runs (101 to 104 atoms): 423 to 1,657 s each on 16 vCPUs (AMD EPYC).", "r²SCAN response to a field in VASP, 4 runs (101 to 104 atoms): 1,381 to 2,309 s each on 16 vCPUs (AMD EPYC, Intel Xeon).", "r²SCAN+rVV10 force constants in VASP, 4 runs (101 to 104 atoms): 502 to 904 s each on 16 vCPUs (AMD EPYC, Intel Xeon).", "r²SCAN+rVV10 elastic constants in VASP, 5 runs (101 to 104 atoms): 1,142 to 3,051 s each on 16 vCPUs (AMD EPYC, Intel Xeon).", "HSE06 levels in VASP, 4 runs (101 to 104 atoms): 128 to 234 s each on 16 vCPUs (Intel Xeon).", "r²SCAN+rVV10 elastic constants in VASP, with no result: 2,755 s on 16 vCPUs (AMD EPYC).", "r²SCAN+U levels in VASP, 4 runs (101 to 104 atoms): 186 to 213 s each on 4 vCPUs (AMD EPYC).", "r²SCAN+U optical spectrum in VASP, 4 runs (101 to 104 atoms): 598 to 946 s each on 16 vCPUs (AMD EPYC, Intel Xeon)."]}